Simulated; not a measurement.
{"formula": "Ti6BP2", "space_group": "P-62m", "property": "electric field gradients and quadrupole couplings", "method": {"name": "r²SCAN", "program": "dft", "known_error": "In our tests on 74 crystals, 83 quadrupole couplings of various elements lay typically 10% from the measured ones, and within 25% four times in five, though small ones can be far off."}, "notes": ["The gradients are for atoms at rest. Vzz is the tensor's principal value of largest size. A coupling is the size of eQVzz/h, for the isotope's tabulated quadrupole moment Q (Stone, IAEA, INDC(NDS)-0833, 2021). A site's number counts its element's sites in the structure's order."], "caution": "Some of these results are doubtful; see the notes after them.", "structure": {"cell": {"a": 6.564, "c": 3.369}, "sites": [["Ti", "3f", 0.405, 0, 0], ["Ti", "3g", 0.7592, 0, 0.5], ["B", "1a", 0, 0, 0], ["P", "2d", "1/3", "2/3", 0.5]], "relaxed_in": "r²SCAN", "starting_structure": "a guess, made by putting other elements into another crystal's structure, and relaxing or resizing it with learned potentials"}, "values": {"sites": {"Ti1": {"Vzz_1e21_V_per_m2": -2.98, "asymmetry": 0.67, "isotope": "49Ti", "quadrupole_coupling_size_MHz": 17.8, "highest_NQR_line_MHz": 3.64}, "Ti2": {"Vzz_1e21_V_per_m2": 1.92, "asymmetry": 0.85, "isotope": "49Ti", "quadrupole_coupling_size_MHz": 11.5, "highest_NQR_line_MHz": 2.26}, "B": {"Vzz_1e21_V_per_m2": -0.76, "asymmetry": 0.0, "Vzz_axis": "along c", "isotope": "11B", "quadrupole_coupling_size_MHz": 0.742, "highest_NQR_line_MHz": 0.371}, "P": {"Vzz_1e21_V_per_m2": 0.51, "asymmetry": 0.0}}}, "ground_state": {"method": "r²SCAN", "program": "dft", "energy_above_hull_meV_per_atom": 0, "magnetic_order": "none"}, "notes_on_the_results": {"notes": ["By Löwdin's projections, B's p orbital along the axis of Vzz holds 0.99 electrons, and the two across it 0.98 each on average. These counts move charge from anions to cations, so they compare only between sites with like neighbours, and to about 0.03 electron. In our tests an imbalance of under 0.2 electron followed the gradient poorly.", "At Ti1, Ti2 and P, a coarser mesh of k-points may change the gradient by up to a quarter, or by 0.04 × 10²¹ V/m² where it is small.", "Where the asymmetry is near 1, Vzz's sign and axis say little."]}, "run_times": {"this_property": ["r²SCAN single point with electric field gradients (9 atoms, 4,056 k-points): 21 s on 16 vCPUs (AMD EPYC).", "r²SCAN single point with electric field gradients (9 atoms, 1,900 k-points): 32 s on 4 vCPUs (AMD EPYC).", "r²SCAN single point (9 atoms, 960 k-points): 26 s on 4 vCPUs (AMD EPYC).", "Together these used 9.5 vCPU-minutes."]}}